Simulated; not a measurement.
{"material": "amorphous SiO₂/largely crystalline HfO₂ with an oxide layer of Lu", "family": "dipole layers between amorphous silica and largely crystalline hafnia", "design": {"dopant": "Lu", "codopant": null, "share": 50}, "added_cations_1e14_per_cm2": {"Lu": 7.26}, "method": "Learned potentials made this structure. NEP89 quenched the two films, and PET-MAD relaxed them, and then, with every mass set to 25 u, melted the middle of the stack at 5000 K, held it at 3200 K for 4.5 ps, cooled it to 1400 K in 9 ps and then to 100 K, and relaxed it. r²SCAN at 500 eV (PAW, Γ point, dipole correction) then relaxed it for up to 12 steps, towards 0.12 eV/Å. Atoms tagged 0 stayed where the potentials put them, and those tagged 2 moved as one body. The undoped stacks' and crystalline oxides' values were calculated beforehand in the DFT code, with the same PAW files. A threshold shift is the vacuum step of a blank, which is the same stack with a layer of HfO₂, less this stack's.", "check_against_measurements": "This method missed its check: for six elements, differences between mean shifts were 0.32 V off, where 0.25 was allowed and predicting no change gives 0.44. That supports a large change's direction, and not its size. The other quantities are unchecked. No measured shift was compared for Lu.", "limits": "There is no silicon channel, gate metal or fixed charge, and the layer was put at the interface by hand. The potentials have no explicit long-range electrostatics. PET-MAD's energies favour large dipoles more than r²SCAN's do, so it probably exaggerates differences between layers. The slab's free faces can set its gap. The melt's height is fixed by an assumed volume for each oxide, which the added thickness mostly repeats.", "note": "This is one small glass. Its step scatters from glass to glass by 0.6 to 1.2 V, depending on the layer, so only the mean of many is a prediction. A state's shares are as the DFT code divides it among the atoms, and another division would give other shares.", "zero_of_the_shifts": "The blank only adds HfO₂ to HfO₂, which should shift nothing, yet its vacuum step lies 0.26 ± 0.05 V from that of the stack with no layer, for an unknown cause. So the zero of these shifts is unsure by about that much, and those from the blank were mostly more negative than the measured ones. This layer's mean shift is negative from the blank and positive from the stack with no layer, so the calculation doesn't show which way it moves a threshold.", "threshold_shift_of_all_cells_V": {"mean": -0.252, "standard_error": 0.076, "cells": 128, "mean_from_the_stack_with_no_layer": 0.013}, "r2SCAN": {"vacuum_step_hafnia_less_silica_eV": -1.919, "slab_gap_eV": 3.681, "highest_filled_state_shares": {"O": 0.91, "Si": 0.04, "Hf": 0.0, "Lu": 0.05}, "lowest_empty_state_shares": {"O": 0.46, "Si": 0.01, "Hf": 0.51, "Lu": 0.02}, "threshold_shift_V": 0.302, "largest_force_left_eV_per_angstrom": 0.068, "dopants": {"Lu": {"effective_coordination_number": 4.99, "oxygen_bond_angstrom": 2.196, "share_of_its_oxygens_on_Si": 0.53, "share_of_its_oxygens_on_Hf": 0.53}}, "Si_O_Si_bridges": 39, "oxygens_on_one_Si": 18, "O_O_bonds": 0}, "structure_from_the_learned_potentials": {"cell_angstrom": [10.5, 10.5, 29.0], "elements": "O O O O Si O Si O O O O O Si O O Si Si Si O Si Si O O O Si O Si O O Si O O O Si O O O O O Si Si O O Si O O O O O Si Si O O O O O O Si Si O Si O O O Si Si O O Si O O Si O O Hf Hf O O O O O O O O O Hf Hf O Hf O Hf Hf Hf Hf O O Hf O Hf O O O O O O O O Hf Hf O Hf Hf Hf O O O Hf O O O O O O Hf O Hf O O O O O O Hf Hf O O O Hf O O O O Hf Hf O Lu Lu O Lu O Lu O O O Lu O O O O Lu Lu O O Lu", "tags": "10110000110111101011100100001110110111110001000101110100000011100101001011211212112221121211122221221211121222221122222121121111121221211112221211111111111111111111", "positions_angstrom": [[4.617, 7.848, 10.643], [8.443, 6.073, 7.893], [5.095, 2.301, 12.795], [5.167, 10.133, 12.064], [9.724, 2.888, 8.374], [2.887, 0.908, 8.079], [4.263, 3.494, 7.046], [10.034, 6.24, 5.883], [0.588, 9.406, 10.205], [7.123, 1.553, 11.482], [4.219, 4.968, 6.38], [10.105, 6.559, 10.323], [3.99, 1.68, 9.144], [3.966, 5.251, 10.564], [1.369, 5.453, 12.265], [7.697, 0.242, 5.904], [1.788, 1.229, 13.355], [8.454, 5.959, 6.26], [5.686, 1.546, 9.188], [8.086, 4.773, 12.254], [5.52, 3.643, 13.71], [3.634, 6.554, 8.241], [2.22, 6.694, 6.077], [8.958, 3.518, 12.889], [1.938, 1.7, 6.992], [7.77, 4.581, 5.669], [6.352, 8.117, 6.163], [4.83, 7.526, 6.019], [8.071, 5.097, 10.627], [6.008, 0.92, 12.563], [7.804, 7.329, 17.732], [3.028, 2.708, 6.29], [8.902, 8.683, 8.916], [9.095, 5.622, 9.42], [8.655, 2.882, 7.187], [8.663, 1.991, 9.452], [6.565, 4.491, 12.772], [4.138, 4.49, 13.605], [0.485, 1.061, 14.383], [7.18, 1.282, 9.861], [7.491, 9.409, 8.547], [9.236, 10.458, 5.46], [0.541, 7.594, 7.978], [0.33, 9.552, 11.788], [6.641, 9.567, 5.431], [3.904, 3.24, 8.639], [10.012, 4.357, 9.009], [7.11, 10.138, 9.907], [6.643, 8.289, 7.746], [3.654, 6.669, 9.927], [7.139, 6.23, 16.752], [1.348, 0.226, 12.148], [7.672, 0.173, 7.538], [0.501, 7.984, 12.334], [0.144, 10.117, 7.745], [0.609, 8.67, 5.576], [5.844, 3.1, 6.875], [0.024, 8.908, 8.826], [0.727, 7.261, 6.377], [7.322, 1.73, 5.352], [0.933, 6.681, 11.329], [1.955, 2.787, 12.938], [2.137, 7.132, 10.356], [1.306, 0.767, 5.82], [0.179, 10.134, 6.115], [5.221, 8.47, 12.047], [0.671, 2.4, 7.793], [9.3, 8.786, 15.37], [3.73, 6.478, 6.644], [7.495, 7.1, 5.618], [3.441, 1.674, 10.617], [7.357, 3.101, 6.258], [7.378, 5.446, 19.696], [2.407, 4.041, 18.522], [7.261, 7.205, 23.22], [0.583, 3.57, 19.446], [6.954, 0.644, 13.842], [8.409, 1.956, 23.648], [1.963, 9.307, 19.351], [8.735, 3.707, 21.835], [7.186, 2.262, 18.961], [6.768, 6.837, 15.269], [3.159, 5.452, 23.646], [0.761, 3.703, 21.642], [0.722, 8.955, 23.601], [0.487, 0.268, 19.523], [0.382, 1.966, 16.299], [8.41, 8.954, 23.648], [6.2, 3.882, 19.621], [6.01, 3.708, 21.636], [0.556, 8.038, 15.903], [3.452, 2.18, 18.433], [3.797, 5.361, 17.959], [7.261, 3.706, 23.222], [3.165, 8.959, 23.644], [5.968, 8.957, 23.589], [4.601, 8.958, 22.115], [2.458, 1.65, 16.719], [9.852, 8.956, 22.126], [3.164, 1.956, 23.644], [10.45, 7.7, 17.698], [3.48, 3.706, 21.827], [4.371, 0.292, 18.058], [0.508, 6.292, 15.036], [7.059, 0.358, 17.307], [3.485, 7.206, 21.835], [4.732, 5.473, 19.892], [4.6, 1.958, 22.115], [7.264, 0.204, 23.221], [0.72, 1.957, 23.603], [9.852, 1.957, 22.127], [2.014, 3.704, 23.225], [3.495, 8.795, 18.248], [9.935, 1.943, 20.079], [8.733, 7.209, 21.83], [5.964, 5.456, 23.592], [2.014, 7.206, 23.226], [6.011, 7.204, 21.634], [0.763, 7.208, 21.641], [4.826, 1.981, 20.002], [3.484, 0.208, 21.828], [2.622, 6.941, 18.537], [4.824, 8.59, 19.714], [2.019, 0.205, 23.227], [10.016, 8.957, 19.996], [6.506, 7.246, 19.49], [4.96, 3.594, 17.908], [10.274, 0.296, 17.618], [4.356, 7.931, 13.387], [0.716, 5.46, 23.593], [0.786, 3.668, 15.288], [8.406, 5.458, 23.645], [4.598, 5.455, 22.117], [4.79, 7.172, 15.139], [5.968, 1.958, 23.588], [2.188, 9.14, 16.4], [3.463, 5.874, 15.942], [0.775, 7.38, 19.485], [7.302, 9.196, 19.405], [8.737, 0.206, 21.836], [0.763, 0.205, 21.646], [6.012, 0.205, 21.635], [6.225, 0.42, 19.173], [9.848, 5.459, 22.121], [1.889, 1.772, 19.548], [8.589, 9.336, 17.531], [3.648, 0.067, 15.804], [5.666, 6.268, 17.564], [8.493, 8.098, 13.382], [3.119, 0.611, 13.98], [3.452, 3.519, 11.575], [4.67, 8.653, 16.403], [7.918, 4.834, 16.548], [8.738, 5.974, 13.173], [8.912, 1.403, 13.414], [9.371, 9.92, 12.405], [6.007, 3.2, 15.153], [8.95, 2.305, 15.451], [0.024, 5.514, 19.872], [9.439, 4.619, 14.904], [2.086, 4.867, 14.21], [10.251, 3.208, 17.739], [6.741, 8.065, 12.365], [7.272, 2.514, 16.689]]}, "structure_after_r2SCAN": {"cell_angstrom": [10.5, 10.5, 29.0], "elements": "O O O O Si O Si O O O O O Si O O Si Si Si O Si Si O O O Si O Si O O Si O O O Si O O O O O Si Si O O Si O O O O O Si Si O O O O O O Si Si O Si O O O Si Si O O Si O O Si O O Hf Hf O O O O O O O O O Hf Hf O Hf O Hf Hf Hf Hf O O Hf O Hf O O O O O O O O Hf Hf O Hf Hf Hf O O O Hf O O O O O O Hf O Hf O O O O O O Hf Hf O O O Hf O O O O Hf Hf O Lu Lu O Lu O Lu O O O Lu O O O O Lu Lu O O Lu", "tags": "10110000110111101011100100001110110111110001000101110100000011100101001011211212112221121211122221221211121222221122222121121111121221211112221211111111111111111111", "positions_angstrom": [[4.493, 8.033, 10.484], [8.443, 6.073, 7.893], [4.979, 2.436, 12.634], [5.02, 10.287, 11.888], [9.724, 2.888, 8.374], [2.887, 0.908, 8.079], [4.263, 3.494, 7.046], [10.034, 6.24, 5.883], [0.614, 9.415, 10.172], [7.04, 1.642, 11.4], [4.219, 4.968, 6.38], [10.035, 6.604, 10.292], [3.973, 1.67, 9.132], [3.99, 5.396, 10.564], [1.303, 5.517, 12.136], [7.697, 0.242, 5.904], [1.654, 1.381, 13.164], [8.454, 5.959, 6.26], [5.651, 1.504, 9.127], [7.967, 4.841, 12.107], [5.382, 3.758, 13.568], [3.634, 6.554, 8.241], [2.22, 6.694, 6.077], [8.866, 3.604, 12.697], [1.938, 1.7, 6.992], [7.77, 4.581, 5.669], [6.352, 8.117, 6.163], [4.83, 7.526, 6.019], [7.96, 5.132, 10.491], [5.859, 1.044, 12.439], [7.535, 7.451, 17.484], [3.028, 2.708, 6.29], [8.901, 8.695, 8.931], [9.074, 5.63, 9.378], [8.655, 2.882, 7.187], [8.656, 1.988, 9.441], [6.466, 4.58, 12.672], [4.021, 4.627, 13.472], [0.34, 1.176, 14.169], [7.154, 1.291, 9.798], [7.491, 9.409, 8.547], [9.236, 10.458, 5.46], [0.541, 7.594, 7.978], [0.25, 9.615, 11.719], [6.641, 9.567, 5.431], [3.904, 3.24, 8.639], [10.012, 4.357, 9.009], [7.106, 10.151, 9.902], [6.643, 8.289, 7.746], [3.606, 6.765, 9.879], [6.903, 6.345, 16.494], [1.213, 0.353, 11.994], [7.672, 0.173, 7.538], [0.481, 8.067, 12.295], [0.144, 10.117, 7.745], [0.609, 8.67, 5.576], [5.844, 3.1, 6.875], [0.024, 8.908, 8.826], [0.727, 7.261, 6.377], [7.322, 1.73, 5.352], [0.874, 6.77, 11.255], [1.799, 2.937, 12.769], [2.075, 7.192, 10.275], [1.306, 0.767, 5.82], [0.179, 10.134, 6.115], [5.035, 8.638, 11.899], [0.671, 2.4, 7.793], [9.06, 8.93, 15.138], [3.73, 6.478, 6.644], [7.495, 7.1, 5.618], [3.384, 1.711, 10.585], [7.357, 3.101, 6.258], [7.038, 5.609, 19.44], [2.054, 4.202, 18.16], [6.897, 7.382, 22.884], [0.233, 3.745, 19.093], [6.786, 0.717, 13.714], [8.045, 2.133, 23.311], [1.644, 9.482, 19.057], [8.371, 3.884, 21.498], [6.871, 2.422, 18.72], [6.57, 6.967, 15.009], [2.795, 5.629, 23.309], [0.397, 3.88, 21.306], [0.358, 9.132, 23.264], [0.184, 0.444, 19.215], [0.172, 2.057, 16.04], [8.046, 9.131, 23.312], [5.866, 4.044, 19.3], [5.646, 3.885, 21.299], [0.336, 8.186, 15.588], [3.137, 2.343, 18.127], [3.474, 5.516, 17.671], [6.897, 3.883, 22.885], [2.801, 9.136, 23.308], [5.604, 9.134, 23.253], [4.237, 9.135, 21.778], [2.227, 1.745, 16.422], [9.488, 9.133, 21.789], [2.8, 2.133, 23.308], [10.197, 7.868, 17.372], [3.116, 3.883, 21.491], [4.091, 0.447, 17.787], [0.297, 6.402, 14.83], [6.816, 0.496, 17.063], [3.121, 7.383, 21.498], [4.399, 5.659, 19.578], [4.236, 2.135, 21.778], [6.9, 0.381, 22.885], [0.356, 2.134, 23.266], [9.488, 2.134, 21.79], [1.65, 3.881, 22.888], [3.17, 8.95, 17.964], [9.6, 2.109, 19.75], [8.369, 7.386, 21.493], [5.6, 5.634, 23.256], [1.65, 7.383, 22.889], [5.647, 7.381, 21.297], [0.399, 7.386, 21.305], [4.495, 2.152, 19.692], [3.12, 0.385, 21.492], [2.312, 7.103, 18.268], [4.488, 8.772, 19.44], [1.655, 0.382, 22.89], [9.669, 9.135, 19.636], [6.17, 7.397, 19.191], [4.605, 3.761, 17.623], [10.002, 0.442, 17.317], [4.113, 8.138, 13.206], [0.352, 5.637, 23.257], [0.625, 3.783, 15.128], [8.042, 5.635, 23.308], [4.234, 5.632, 21.78], [4.585, 7.293, 14.903], [5.604, 2.136, 23.252], [1.964, 9.29, 16.104], [3.189, 6.061, 15.684], [0.462, 7.548, 19.163], [6.966, 9.333, 19.129], [8.373, 0.383, 21.499], [0.399, 0.382, 21.309], [5.648, 0.382, 21.299], [5.908, 0.56, 18.887], [9.484, 5.636, 21.784], [1.558, 1.962, 19.23], [8.348, 9.446, 17.307], [3.511, 0.186, 15.549], [5.405, 6.353, 17.254], [8.282, 8.168, 13.22], [3.02, 0.807, 13.744], [3.32, 3.634, 11.413], [4.453, 8.745, 16.189], [7.697, 4.959, 16.313], [8.599, 6.066, 12.996], [8.742, 1.483, 13.182], [9.259, 9.954, 12.254], [5.821, 3.268, 15.011], [8.775, 2.409, 15.163], [-0.308, 5.689, 19.535], [9.277, 4.717, 14.722], [1.94, 4.961, 14.069], [9.868, 3.329, 17.422], [6.523, 8.167, 12.243], [7.17, 2.613, 16.478]]}, "run_times": ["melt and quench of 2 cells with the learned potential PET-MAD, 64 runs (164 atoms): 2,737 to 4,659 s each on 4 vCPUs (AMD EPYC, Intel Xeon).", "r²SCAN relaxation, 128 runs (164 atoms): 130 to 1,307 s each on 16 vCPUs (AMD EPYC, Intel Xeon).", "HSE06 single point, 4 runs (164 atoms): 473 to 563 s each on 16 vCPUs (AMD EPYC)."]}